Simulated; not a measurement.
{"formula": "DyP5", "space_group": "P2_1/m", "property": "infrared spectrum", "method": {"name": "r²SCAN, from the harmonic vibrations at Γ and the Born charges", "program": "our DFT code", "known_error": "In our tests of r²SCAN on 200 measured infrared and Raman lines of 41 crystals, half of the frequencies were within 1.6% and nine in ten within 7%, soft ones worst, but no intensity was compared with a measurement; none of those tests used our PAW files with 4f in the core."}, "notes": ["By symmetry, the optical modes are 10Ag + 8Bg, seen in Raman spectra alone; and 7Au + 8Bu, seen in infrared spectra alone.", "Only a few kinds of bond are examined in naming a mode's motion, so it may also stretch others.", "The lines are at their harmonic, transverse frequencies. Stability away from Γ wasn't calculated. Intensities are areas, averaged over directions and for a mole of the formula as it's written. A relative one has the largest as 100, and is null where symmetry forbids the line. Brackets give the direction of the field that is absorbed. Only the main shares of the kinetic energy are given.", "The remaining notes are on the crystal's structure and ground state.", "Dy is calculated as trivalent, with its 4f electrons held in the core, so their moment and levels are left out. Its PAW file is pslibrary's, regenerated with an added f projector that was set by agreement with VASP."], "caution": "Some of these results are doubtful; see the notes after them.", "structure": {"cell": {"a": 4.958, "b": 9.404, "c": 5.356, "beta": 102.34}, "sites": [["Dy", "2e", 0.0034, 0.25, 0.3476], ["P", "2e", 0.2795, 0.25, 0.8942], ["P", "4f", 0.2875, 0.529, 0.4035], ["P", "4f", 0.3845, 0.5921, 0.045]], "relaxed_in": "r²SCAN", "starting_structure": "a calculated one from the Materials Project"}, "values": {"infrared_active_lines": 15, "strongest_line_cm-1": 478, "its_intensity_km_per_mol": 189, "total_intensity_km_per_mol": 666, "highest_polar_longitudinal_frequency_cm-1": 485, "lines": [{"frequency_cm-1": 79, "symmetry": "Ag", "relative_intensity": null, "raman_active": true, "kinetic_energy": "Dy 97%"}, {"frequency_cm-1": 91, "symmetry": "Ag", "relative_intensity": null, "raman_active": true, "kinetic_energy": "Dy 84%, P 16%"}, {"frequency_cm-1": 114, "symmetry": "Au (∥ b)", "relative_intensity": 2, "raman_active": false, "kinetic_energy": "P 100%"}, {"frequency_cm-1": 120, "symmetry": "Bg", "relative_intensity": null, "raman_active": true, "kinetic_energy": "Dy 97%"}, {"frequency_cm-1": 128, "symmetry": "Bu (⊥ b)", "relative_intensity": 51, "raman_active": false, "kinetic_energy": "P 54%, Dy 46%"}, {"frequency_cm-1": 129, "symmetry": "Au (∥ b)", "relative_intensity": 0, "raman_active": false, "kinetic_energy": "P 87%"}, {"frequency_cm-1": 146, "symmetry": "Bu (⊥ b)", "relative_intensity": 16, "raman_active": false, "kinetic_energy": "P 76%, Dy 24%"}, {"frequency_cm-1": 148, "symmetry": "Au (∥ b)", "relative_intensity": 4, "raman_active": false, "kinetic_energy": "P 79%, Dy 21%"}, {"frequency_cm-1": 148, "symmetry": "Ag", "relative_intensity": null, "raman_active": true, "kinetic_energy": "P 97%"}, {"frequency_cm-1": 181, "symmetry": "Bu (⊥ b)", "relative_intensity": 16, "raman_active": false, "kinetic_energy": "P 77%, Dy 23%"}, {"frequency_cm-1": 207, "symmetry": "Bu (⊥ b)", "relative_intensity": 4, "raman_active": false, "kinetic_energy": "P 99%"}, {"frequency_cm-1": 207, "symmetry": "Bg", "relative_intensity": null, "raman_active": true, "kinetic_energy": "P 99%"}, {"frequency_cm-1": 220, "symmetry": "Au (∥ b)", "relative_intensity": 0, "raman_active": false, "kinetic_energy": "P 99%"}, {"frequency_cm-1": 223, "symmetry": "Ag", "relative_intensity": null, "raman_active": true, "kinetic_energy": "P 88%"}, {"frequency_cm-1": 226, "symmetry": "Au (∥ b)", "relative_intensity": 86, "raman_active": false, "kinetic_energy": "P 86%"}, {"frequency_cm-1": 257, "symmetry": "Bg", "relative_intensity": null, "raman_active": true, "kinetic_energy": "P 99%"}, {"frequency_cm-1": 260, "symmetry": "Bu (⊥ b)", "relative_intensity": 2, "raman_active": false, "kinetic_energy": "P 100%"}, {"frequency_cm-1": 274, "symmetry": "Ag", "relative_intensity": null, "raman_active": true, "kinetic_energy": "P 97%"}, {"frequency_cm-1": 276, "symmetry": "Bu (⊥ b)", "relative_intensity": 23, "raman_active": false, "kinetic_energy": "P 97%"}, {"frequency_cm-1": 293, "symmetry": "Bg", "relative_intensity": null, "raman_active": true, "kinetic_energy": "P 100%"}, {"frequency_cm-1": 303, "symmetry": "Ag", "relative_intensity": null, "raman_active": true, "kinetic_energy": "P 99%"}, {"frequency_cm-1": 404, "symmetry": "Bg", "relative_intensity": null, "raman_active": true, "kinetic_energy": "P 100%", "motion": "stretches P–P"}, {"frequency_cm-1": 423, "symmetry": "Au (∥ b)", "relative_intensity": 39, "raman_active": false, "kinetic_energy": "P 100%", "motion": "stretches P–P"}, {"frequency_cm-1": 435, "symmetry": "Bu (⊥ b)", "relative_intensity": 2, "raman_active": false, "kinetic_energy": "P 100%", "motion": "stretches P–P"}, {"frequency_cm-1": 441, "symmetry": "Bg", "relative_intensity": null, "raman_active": true, "kinetic_energy": "P 100%", "motion": "stretches P–P"}, {"frequency_cm-1": 442, "symmetry": "Ag", "relative_intensity": null, "raman_active": true, "kinetic_energy": "P 100%", "motion": "stretches P–P"}, {"frequency_cm-1": 447, "symmetry": "Ag", "relative_intensity": null, "raman_active": true, "kinetic_energy": "P 100%", "motion": "stretches P–P"}, {"frequency_cm-1": 467, "symmetry": "Bg", "relative_intensity": null, "raman_active": true, "kinetic_energy": "P 100%", "motion": "stretches P–P"}, {"frequency_cm-1": 474, "symmetry": "Au (∥ b)", "relative_intensity": 5, "raman_active": false, "kinetic_energy": "P 100%", "motion": "stretches P–P"}, {"frequency_cm-1": 476, "symmetry": "Ag", "relative_intensity": null, "raman_active": true, "kinetic_energy": "P 100%", "motion": "stretches P–P"}, {"frequency_cm-1": 478, "symmetry": "Bu (⊥ b)", "relative_intensity": 100, "raman_active": false, "kinetic_energy": "P 100%", "motion": "stretches P–P"}, {"frequency_cm-1": 483, "symmetry": "Bg", "relative_intensity": null, "raman_active": true, "kinetic_energy": "P 100%", "motion": "stretches P–P"}, {"frequency_cm-1": 507, "symmetry": "Ag", "relative_intensity": null, "raman_active": true, "kinetic_energy": "P 100%", "motion": "stretches P–P"}]}, "ground_state": {"method": "r²SCAN", "program": "our DFT code", "energy_above_hull_meV_per_atom": 0, "magnetic_order_without_4f_moments": "none"}, "notes_on_the_results": {"notes": ["The second strongest line, at 226 cm⁻¹, is 86% as strong as the strongest, so a small error could make them change places.", "The Born charges, as means over directions and each element's atoms, are 2.67 for Dy and −0.53 for P. A line's dipole needn't follow from the mean Born charges, since their principal values run from 2.10 to 3.27 for Dy and from −1.51 to 1.04 for P.", "The remaining notes are on the crystal's structure and ground state.", "In r²SCAN, a gap as narrow as this crystal's is often half the real one, or less."]}, "run_times": {"this_property": ["Our DFT code, r²SCAN DFPT Γ-point phonons, permittivity and Born charges with their ground state (12 atoms, 108 k-points, 192-point k-mesh for the field's response in a reduced basis, 1,320-point k-mesh for the sum of the electric susceptibility): 4.7 min on 16 vCPUs (AMD EPYC)."]}}